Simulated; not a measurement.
{"formula": "Sr2NiGe3", "space_group": "Pmm2", "property": "optical response and colour of a metal", "method": {"name": "r²SCAN", "program": "dft", "known_error": "In our tests on 21 metals, its reflectance near 633 nm missed the measured one by 4 percentage points in the median, but by 19 to 28 in copper, TiN and AuAl₂, and in an earlier test by 38 in VN."}, "notes": ["The spectrum is that of independent particles, without local fields or spin–orbit coupling. The free electrons' damping isn't calculated, but taken as 0.1 eV. The transitions between bands are smeared by 0.1 eV, and their lifetimes, which would smooth peaks and dips, are left out.", "A reflectance is a flat surface's at normal incidence, and the colour is that of its mirror reflection in daylight. They and ε are means over polarisations. The film is free-standing and has that mean ε, and the sunlight is AM1.5G. The sphere is far smaller than the wavelength, and a value for a range is a mean over photon energy.", "The lowest plasmon is taken as the first energy at which ε₁ rises through zero with an ε₂ under 2, or under 5 if that zero is sharp. The strongest peak of energy loss can lie far higher. Over 8 eV ε₁ often grazes zero, so the plasmon can be many eV wide, and another zero could have counted. Its energy hasn't been tested against measurement."], "values": {"unscreened_plasma_energy_of_free_electrons_eV": 3.37, "least_unscreened_plasma_energy_over_polarisations_eV": 2.39, "polarisation_of_plasmon_and_onset": "along a", "lowest_plasmon_eV": 13.06, "interband_onset_eV": null, "reflectance_percent": {"450 nm": 44, "550 nm": 41, "633 nm": 46, "650 nm": 45}, "permittivity_at_633_nm": {"ε1": 1.0, "ε2": 15}, "interband_ε2": {"0.5 eV": 14, "0.75 eV": 15, "1 eV": 17, "1.25 eV": 13, "1.5 eV": 15, "2 eV": 14, "3 eV": 10, "5 eV": 7.1}, "colour_CIELAB": {"L*": 71, "a*": 3, "b*": -1, "C*": 3}, "sunlight_absorbed_by_an_opaque_piece_percent": 55, "daylight_through_a_10_nm_film_percent": 36, "width_of_hyperbolic_range_eV": 0.0, "absorption_of_a_small_sphere_in_water_um2_per_um3": {"400 to 700 nm": 15, "700 to 1350 nm": 5.3}, "mean_interband_ε2_from_800_to_2500_nm": 15}, "structure": {"cell": {"a": 4.119, "b": 4.689, "c": 7.334}, "sites": [["Sr", "1a", 0, 0, 0], ["Sr", "1c", 0.5, 0, 0.4897], ["Ni", "1b", 0, 0.5, 0.3219], ["Ge", "1b", 0, 0.5, 0.6367], ["Ge", "1d", 0.5, 0.5, 0.1801], ["Ge", "1d", 0.5, 0.5, 0.8356]], "relaxed_in": "r²SCAN", "starting_structure": "a calculated one from the Alexandria database"}, "ground_state": {"method": "r²SCAN", "program": "dft", "energy_above_hull_meV_per_atom": 22, "magnetic_order": "none"}, "notes_on_the_results": {"notes": ["The free electrons' plasma energy is 3.37 eV (3.9 along a, 2.4 along b and 3.6 along c). The plasmon is given for light polarised along a, where the crystal conducts best. That polarisation's ε₁ first rises through zero at 0.65 eV, but with an ε₂ of 25 that is too damped to count as a plasmon. The lowest zero that is sharp, or has little loss, is the plasmon at 13.06 eV.", "Up to 8 eV, the mean ε₂ of the transitions between bands has local peaks of 18 at 0.9 eV and 17 at 1.7 eV. For light polarised along a, the ε₂ of the transitions between bands is already over 1 at 0.3 eV, the lowest energy that is looked at, so no onset is given. A clear window, in which it stays under 1 just above the plasmon, is looked for only where the plasmon lies under 5 eV.", "At 633 nm, by axis, ε is −1.2 + 14i along a, 7.8 + 4.3i along b and −3.6 + 26i along c. Depending on the polarisation, it reflects 50% along a, 26% along b and 60% along c, a contrast of 34 points.", "Between 0.5 and 5 eV, a small sphere of it in water absorbs with its most prominent peak at 0.67 eV, where its cross-section for each volume is 9.7 μm² per μm³ and ε is −3.2 + 2.9i for the polarisation that absorbs most. By 5 eV that cross-section has risen further, to 62. The sphere's plasmon needs ε₁ near −3.5 and a small ε₂.", "From 0.65 eV to 6.60 eV, ε₁ is negative for one polarisation and positive for another, and that is the widest of several such stretches. But to count as hyperbolic it has to be larger in size than ε₂ in both, and no such range is 0.05 eV wide. Within that stretch it comes nearest at 4.20 eV, where ε is −3.3 + 6.7i along a, 3.7 + 6.5i along b and −1.3 + 7.1i along c.", "The remaining notes are on the crystal's structure and ground state.", "The crystal lies 22 meV per atom above another structure of this formula, one from Alexandria in space group Fmmm."]}, "run_times": {"this_property": ["r²SCAN single point with independent-particle optics (6 atoms, 432 k-points, 216-point k-mesh for the optics, 97 bands, k·p interpolation between the k-points): 99 s on 4 vCPUs (Intel Xeon)."]}}